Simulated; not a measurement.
{"formula": "C2H3AgN4", "space_group": "C2/c", "property": "orbital make-up of the electronic states", "method": {"name": "r²SCAN+rVV10, with Löwdin's projections of the states", "program": "our DFT code", "known_error": "In our tests on 61 crystals, our DFT code and VASP agreed within 0.05 eV on a centre and 1 point on a share nine times in ten, but another choice of orbitals often changes a share by 10 to 60% of itself, and typically moves a centre by 0.1 eV, or by 0.3 for an early metal's d and 0.7 for a metal's p."}, "notes": ["Our DFT code projects the states on free atoms' orbitals, made orthogonal by Löwdin's method, and our own script averages over energy, so counts and shares are approximate.", "A shell's centre is the mean energy of the middle 80% of its filled states, over all its element's atoms, and its marks are the means around their 10% and 90% points. Its count includes its share of the bonds, so a formally empty shell has one too.", "Energies are from the valence-band top, and states are counted down to −12 eV. A shell may have gaps between its marks, so its centre is a mean and needn't be a level. Weight in a distant band can pull a mark far out, and the centre too.", "The shares of the highest filled and the lowest empty state are means over any states that are degenerate with them. Those within 0.3 eV can differ, since a flatter band nearby can outweigh that state.", "The rest of the states lies in shells that aren't named, such as most elements' outer s, or in no orbital, as between the atoms. Most metals' empty p shells aren't projected on, so their neighbours' counts and shares take in part of that weight.", "The remaining notes are on the crystal's structure and ground state.", "Another structure of this formula may hold other molecules, as an isomer does, and then isn't a form of the same compound.", "The gap in r²SCAN+rVV10 is typically 20 to 30% too narrow, by our tests."], "caution": "Some of these results are doubtful; see the notes after them.", "structure": {"cell": {"a": 9.463, "b": 11.384, "c": 7.483, "beta": 96.68}, "sites": [["Ag", "8f", 0.1222, 0.1191, 0.1268], ["C", "8f", 0.0681, 0.3727, 0.5467], ["C", "8f", 0.1227, 0.2594, 0.6218], ["N", "8f", 0.0737, 0.1545, 0.565], ["N", "8f", 0.1475, 0.0759, 0.6723], ["N", "8f", 0.2249, 0.246, 0.7596], ["N", "8f", 0.2376, 0.1299, 0.7894], ["H", "8f", 0.0404, 0.3871, 0.9216], ["H", "8f", 0.0633, 0.3726, 0.4004], ["H", "8f", 0.1356, 0.4451, 0.6007]], "relaxed_in": "r²SCAN+rVV10", "starting_structure": "a measured one from the Crystallography Open Database"}, "values": {"filled_shells": {"Ag 4d": {"electrons_per_atom": 9.8, "centre_eV": -1.57, "lower_mark_eV": -3.6, "upper_mark_eV": -0.4}, "C 2p": {"electrons_per_atom": 2.8, "centre_eV": -5.14, "lower_mark_eV": -9.5, "upper_mark_eV": -2.0}, "N 2p": {"electrons_per_atom": 3.3, "centre_eV": -4.54, "lower_mark_eV": -10.3, "upper_mark_eV": -1.0}, "H 1s": {"electrons_per_atom": 0.6, "centre_eV": -4.98, "lower_mark_eV": -8.2, "upper_mark_eV": -2.9}}, "shares_within_0.3_eV_of_the_valence_band_top_percent": {"Ag 4d": 60, "N 2p": 29, "C 2p": 1, "the rest": 10}, "shares_within_0.3_eV_of_the_conduction_band_bottom_percent": {"N 2p": 78, "C 2p": 3, "H 1s": 1, "Ag 4d": 1, "the rest": 17}, "shares_of_the_highest_filled_state_percent": {"Ag 4d": 60, "N 2p": 27, "C 2p": 1, "the rest": 12}, "shares_of_the_lowest_empty_state_percent": {"N 2p": 84, "Ag 4d": 1, "the rest": 15}}, "ground_state": {"method": "r²SCAN+rVV10", "program": "our DFT code", "energy_above_hull_meV_per_atom": 287, "magnetic_order": "none"}, "notes_on_the_results": {"notes": ["What a shell has below the lowest energy that is counted, as in the 2s bands of N, O and F, is left out, so its count can be short. That limit may run through a band here, so the marks and centres of N 2p may depend on it.", "The remaining notes are on the crystal's structure and ground state.", "The crystal's strongest bonds, judged by their lengths, formed layers before its relaxation, and now form a three-dimensional network.", "Another structure of this formula, in space group C2/c too but with its atoms arranged differently, lies 73 meV per atom below the crystal."]}, "run_times": {"this_property": ["Our DFT code, r²SCAN+rVV10 single point with density of states (40 atoms, 4×4×4 k-mesh, 8×8×8 k-mesh for the density of states): 69 s on 16 vCPUs (AMD EPYC)."]}}